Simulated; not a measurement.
{"formula": "Sr2Au4ZnSi3", "space_group": "P-4m2", "property": "Bader charges", "method": {"name": "r²SCAN, with Bader's analysis of the density", "program": "our DFT code", "known_error": "In our tests on over 100 crystals, our DFT code's and VASP's mean charges of an element differed by 0.01 e in the median, and by about 0.3 e at most, in perchlorates, where our DFT code's match a calculation with all the electrons."}, "notes": ["Sites are numbered by element in the order of the structure's list, and are given only where an element's atoms differ by 0.05 e or more.", "A Bader charge is not an oxidation state: in a salt it's usually smaller, and in an alloy it also counts how the atoms share the space.", "Our own script averages the atoms' charges, and gives any maximum of the density on a bond between two like atoms of a non-metal or metalloid to those atoms.", "Electrons between the atoms, as in an electride, count as an atom's unless the density has a maximum there.", "The values leave out spin–orbit coupling."], "values": {"mean_charges_e": {"Sr": 1.42, "Au": -1.06, "Zn": 0.38, "Si": 0.33}, "charges_of_unlike_sites_e": {"Au1": -0.86, "Au2": -0.86, "Au3": -1.26, "Si1": 0.26, "Si2": 0.37}, "mean_basin_volumes_Å3": {"Sr": 17.9, "Au": 25.1, "Zn": 14.5, "Si": 16.7}}, "structure": {"cell": {"a": 4.418, "c": 10.304}, "sites": [["Sr", "2g", 0, 0.5, 0.2489], ["Au", "1a", 0, 0, 0], ["Au", "1b", 0.5, 0.5, 0], ["Au", "2g", 0, 0.5, 0.629], ["Zn", "1c", 0.5, 0.5, 0.5], ["Si", "1d", 0, 0, 0.5], ["Si", "2g", 0, 0.5, 0.8702]], "relaxed_in": "r²SCAN", "starting_structure": "a calculated one from the Alexandria database"}, "ground_state": {"method": "r²SCAN", "program": "our DFT code", "energy_above_hull_meV_per_atom": 6, "magnetic_order": "none"}, "run_times": {"this_property": ["Our DFT code, r²SCAN single point with Bader charges (10 atoms, 432 k-points): 45 s on 4 vCPUs (AMD EPYC)."]}}